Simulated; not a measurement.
{"material": "amorphous Hf₇₉Ta₁₁Al₁₀ oxide", "family": "amorphous high-κ oxides", "design": {"base": "Hf", "second": "Ta", "second_percent": 11, "third": "Al", "third_percent": 10, "fourth": null, "fourth_percent": 0, "nitrogen": 0}, "nominal_atomic_percent": {"Al": 3.33, "Hf": 26.29, "O": 66.72, "Ta": 3.66}, "method": "The learned potential PET-MAD-S 1.6 cooled 6 melts of about 101 atoms (starting temperature 4300 to 4500 K) at 94 to 99 K/ps, with its pressure corrected to DFT's, to 45% of their starting temperature, and then to 300 K in a few ps. r²SCAN+rVV10 then relaxed each glass's atoms and volume at 0 K. Springs kept the hot anions from pairing. So fast a quench leaves more disorder than a real glass has, and the composition may really crystallise or unmix. VASP then calculated the cells in r²SCAN+rVV10 at one k-point, without spin. A cell counts as relaxed if no force is over 0.15 eV/Å. A learned potential proposes how the ions follow a strain or a field, and directions in which it slides are pinned. That can leave one cell's modulus a fifth too high. The moduli are Voigt's averages, an upper bound. Neighbours are counted within 1.32 times the cation's usual distance to its three nearest anions, and their means are over the cations. The mean bond length averages each kind of bond's median. The formation energy is from the elements' crystals and molecules, whose runs had their own cutoff and k-meshes, with no correction. The electrons' responses are plain r²SCAN's. The spectrum is of independent electrons on a finer mesh, with the empty bands raised by HSE06's shift. Tauc's line is fitted where α is 30,000 to 200,000 per cm, and no gap is given where it ends well below the cells' lowest transitions. The index is at 633 nm, from ε∞ in a finite field, with that spectrum's dispersion.", "check_against_measurements": {"summary": "Against measurements on dense films and bulk glasses of oxides and oxynitrides, this method's mean error, and its root-mean-square error in a change, were: density 1% low and 5% (45 cases); Young's modulus 18% low and 21% (29 cases); index 1% high and 3% (34 cases); dielectric constant κ 3% low and 37% (76 cases); Tauc gap 13% low and 23% (31 cases, and 1 with no value). Over amorphous materials of all sorts, they were 1% high and 2% for 50 bond lengths, and 1% high and 13% for 53 coordination numbers. No formation energy or thermal conductivity was compared.", "properties": {"density": {"bar": "met", "least_change_taken_as_resolved": "12%"}, "Young's modulus": {"bar": "missed, with an error in a change of 21% (23% among films), against a bar of 11% and 64% for predicting no change", "least_change_taken_as_resolved": "26%"}, "refractive index": {"bar": "missed, with an error in a change of 4.1% among films, against a bar of 3.5% and 19% for predicting no change", "least_change_taken_as_resolved": "7%"}, "dielectric constant κ": {"bar": "missed, with an error in a change of 37% (45% among films), against a bar of 15% and 90% for predicting no change", "least_change_taken_as_resolved": "57%"}, "Tauc gap": {"bar": "missed, with an error in a change of 23%, against a bar of 9% and 39% for predicting no change", "least_change_taken_as_resolved": "26%"}, "mean bond length": {"bar": "missed, with an error in a change of 2.7% among films, against a bar of 2% and 22% for predicting no change", "least_change_taken_as_resolved": "4%"}, "mean coordination number": {"bar": "missed, with an error in a change of 13% (15% among films), against a bar of 10% and 69% for predicting no change", "least_change_taken_as_resolved": "17%"}}}, "density_g_per_cm3": {"mean": 8.944, "standard_error": 0.096, "cells": 6}, "youngs_modulus_gpa": {"mean": 151.61, "standard_error": 11.964, "cells": 6}, "refractive_index": {"mean": 2.073, "standard_error": 0.008, "cells": 4}, "static_dielectric_constant": {"mean": 18.002, "standard_error": 0.237, "cells": 4}, "tauc_gap_ev": {"mean": 5.108, "standard_error": 0.109, "cells": 4}, "mean_coordination": {"mean": 6.303, "standard_error": 0.071, "cells": 6}, "mean_bond_length_angstrom": {"mean": 2.079, "standard_error": 0.006, "cells": 6}, "formation_energy_ev_per_atom": {"mean": -3.591, "standard_error": 0.011, "cells": 6}, "reuss_lower_bound_on_youngs_modulus_gpa": 137.717, "neighbours": {"Al": {"O": {"number": 4.8, "median_distance_angstrom": 1.826}}, "Hf": {"O": {"number": 6.522, "median_distance_angstrom": 2.113}}, "O": {"Al": {"number": 0.238, "median_distance_angstrom": 1.826}, "Hf": {"number": 2.573, "median_distance_angstrom": 2.113}, "Ta": {"number": 0.333, "median_distance_angstrom": 2.0}}, "Ta": {"O": {"number": 6.091, "median_distance_angstrom": 2.0}}}, "spectrum": {"note": "Near and below the gap it includes the defect states that so fast a quench leaves.", "photon_energy_ev": [4.1, 4.6, 5.1, 5.6, 6.1, 6.6, 7.1, 7.6, 8.1], "epsilon_2": [0.0, 0.002, 0.033, 0.28, 0.924, 2.05, 3.42, 4.424, 4.964]}, "notes_on_the_results": {"remarks": ["HSE06's highest filled and lowest empty levels at Γ, which may be a defect's, lie 5.02, 5.34, 4.89, 4.63 eV apart in the cells. It puts the six levels on each side of the gap 1.11 eV further apart, on average, than r²SCAN does.", "Tauc's line is fitted to the cells' mean r²SCAN spectrum of independent electrons, raised by that much, where α is 30,000 to 200,000 cm⁻¹. α first reaches 10,000 cm⁻¹ at 5.30 eV and 100,000 cm⁻¹ at 6.05 eV.", "The cells' own indices are 2.079, 2.050, 2.090, 2.073, and those cells' mean density is 8.874 g/cm³."]}, "run_times": ["melt and quench on the learned potential PET-MAD-S 1.6 (with VASP's single points, to correct its pressure), 6 runs (99 to 102 atoms): 3,009 to 6,540 s each on 4 vCPUs (Intel Xeon).", "r²SCAN+rVV10 relaxation in VASP, 6 runs (99 to 102 atoms): 423 to 1,664 s each on 16 vCPUs (AMD EPYC).", "r²SCAN response to a field in VASP, 4 runs (99 to 102 atoms): 1,259 to 1,919 s each on 16 vCPUs (AMD EPYC, Intel Xeon).", "r²SCAN+rVV10 force constants in VASP, 4 runs (99 to 102 atoms): 581 to 1,580 s each on 16 vCPUs (AMD EPYC, Intel Xeon).", "r²SCAN+rVV10 elastic constants in VASP, 6 runs (99 to 102 atoms): 633 to 1,279 s each on 16 vCPUs (AMD EPYC, Intel Xeon).", "HSE06 levels in VASP, 4 runs (99 to 102 atoms): 184 to 438 s each on 16 vCPUs (AMD EPYC).", "r²SCAN optical spectrum in VASP, 4 runs (99 to 102 atoms): 506 to 1,109 s each on 16 vCPUs (AMD EPYC, Intel Xeon)."]}